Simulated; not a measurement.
{"formula": "HfIrPd2", "space_group": "P4/mmm", "property": "Bader charges", "method": {"name": "r²SCAN, with Bader's analysis of the density", "program": "our DFT code", "known_error": "In our tests on over 100 crystals, our DFT code's and VASP's mean charges of an element differed by 0.01 e in the median, and by about 0.3 e at most, in perchlorates, where our DFT code's match a calculation with all the electrons."}, "notes": ["A Bader charge is not an oxidation state: in a salt it's usually smaller, and in an alloy it also counts how the atoms share the space.", "Our own script averages the atoms' charges, and gives any maximum of the density on a bond between two like atoms of a non-metal or metalloid to those atoms.", "Electrons between the atoms, as in an electride, count as an atom's unless the density has a maximum there.", "The values leave out spin–orbit coupling."], "structure": {"cell": {"a": 3.928, "c": 4.046}, "sites": [["Hf", "1a", 0, 0, 0], ["Ir", "1c", 0.5, 0.5, 0], ["Pd", "2e", 0, 0.5, 0.5]], "relaxed_in": "r²SCAN", "starting_structure": "a calculated one from the Alexandria database"}, "values": {"mean_charges_e": {"Hf": 1.86, "Ir": -0.9, "Pd": -0.48}, "mean_basin_volumes_Å3": {"Hf": 11.8, "Ir": 18.9, "Pd": 15.9}}, "ground_state": {"method": "r²SCAN", "program": "our DFT code", "energy_above_hull_meV_per_atom": 81, "magnetic_order": "none"}, "run_times": {"this_property": ["Our DFT code, r²SCAN single point with Bader charges (4 atoms, 3,168 k-points): 19 s on 4 vCPUs (AMD EPYC)."]}}